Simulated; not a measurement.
{"material": "amorphous SiO₂/largely crystalline HfO₂ with an oxide layer of Ce", "family": "dipole layers between amorphous silica and largely crystalline hafnia", "design": {"dopant": "Ce", "codopant": null, "share": 50}, "added_cations_1e14_per_cm2": {"Ce": 7.26}, "method": "Learned potentials made this structure. NEP89 quenched the two films, and PET-MAD relaxed them, and then, with every mass set to 25 u, melted the middle of the stack at 5000 K, held it at 3200 K for 4.5 ps, cooled it to 1400 K in 9 ps and then to 100 K, and relaxed it. r²SCAN at 500 eV (PAW, Γ point, dipole correction) then relaxed it for up to 12 steps, towards 0.12 eV/Å. Atoms tagged 0 stayed where the potentials put them, and those tagged 2 moved as one body. The undoped stacks' and crystalline oxides' values were calculated beforehand in the DFT code, with the same PAW files. A threshold shift is the vacuum step of a blank, which is the same stack with a layer of HfO₂, less this stack's.", "check_against_measurements": "This method missed its check: for six elements, differences between mean shifts were 0.32 V off, where 0.25 was allowed and predicting no change gives 0.44. That supports a large change's direction, and not its size. The other quantities are unchecked. No measured shift was compared for Ce.", "limits": "There is no silicon channel, gate metal or fixed charge, and the layer was put at the interface by hand. The potentials have no explicit long-range electrostatics. PET-MAD's energies favour large dipoles more than r²SCAN's do, so it probably exaggerates differences between layers. The slab's free faces can set its gap. The melt's height is fixed by an assumed volume for each oxide, which the added thickness mostly repeats.", "note": "This is one small glass. Its step scatters from glass to glass by 0.6 to 1.2 V, depending on the layer, so only the mean of many is a prediction. A state's shares are as the DFT code divides it among the atoms, and another division would give other shares.", "zero_of_the_shifts": "The blank only adds HfO₂ to HfO₂, which should shift nothing, yet its vacuum step lies 0.26 ± 0.05 V from that of the stack with no layer, for an unknown cause. So the zero of these shifts is unsure by about that much, and those from the blank were mostly more negative than the measured ones.", "threshold_shift_of_all_cells_V": {"mean": -0.481, "standard_error": 0.057, "cells": 124, "mean_from_the_stack_with_no_layer": -0.22}, "r2SCAN": {"vacuum_step_hafnia_less_silica_eV": -0.733, "slab_gap_eV": 1.152, "highest_filled_state_shares": {"O": 0.95, "Si": 0.0, "Hf": 0.04, "Ce": 0.01}, "lowest_empty_state_shares": {"O": 0.03, "Si": 0.0, "Hf": 0.0, "Ce": 0.97}, "threshold_shift_V": -0.533, "largest_force_left_eV_per_angstrom": 0.065, "dopants": {"Ce": {"effective_coordination_number": 5.4, "oxygen_bond_angstrom": 2.256, "share_of_its_oxygens_on_Si": 0.37, "share_of_its_oxygens_on_Hf": 0.57}}, "Si_O_Si_bridges": 39, "oxygens_on_one_Si": 18, "O_O_bonds": 0}, "structure_from_the_learned_potentials": {"cell_angstrom": [10.5, 10.5, 29.0], "elements": "O O Si O O O O O O Si Si O Si Si Si O O O Si O O O Si O O O Si Si O O Si O O O Si O Si O O Si O O O O O Si O Si O Si Si O O Si Si Si O O O O O Si O O O O Si Si O O O O Hf O O Hf Hf O O Hf O O O Hf O O O O O O O O O Hf O O O Hf Hf O O Hf O Hf O O Hf O Hf O Hf O O O Hf O Hf Hf O O O O O Hf Hf O Hf Hf Hf Hf O O O O O O Hf O O O O Hf O O O O O O O Ce Ce O O O O Ce O Ce O O Ce O Ce O Ce Ce O O", "tags": "011110111000001011111011111000010110111000100010011000110110111011010101211221211111222112112222112221111222212121111222221121121111112211222222111111111111111111111111", "positions_angstrom": [[4.499, 5.243, 7.839], [1.893, 2.696, 9.603], [8.406, 4.024, 17.081], [6.317, 9.203, 10.445], [3.908, 5.342, 12.998], [5.368, 9.921, 7.669], [7.414, 0.156, 18.236], [9.945, 7.588, 9.727], [7.705, 6.862, 10.698], [0.792, 3.009, 8.489], [7.914, 2.068, 6.215], [8.447, 5.785, 8.348], [2.76, 0.124, 5.475], [0.438, 2.083, 5.704], [8.935, 6.304, 9.801], [2.792, 8.955, 5.061], [9.994, 6.444, 14.52], [1.869, 7.774, 13.952], [1.364, 3.646, 16.917], [9.761, 9.909, 11.344], [9.515, 5.048, 10.658], [0.823, 3.657, 5.32], [6.254, 7.623, 10.672], [6.136, 1.358, 9.612], [0.192, 0.766, 16.045], [7.86, 2.983, 10.875], [2.717, 9.818, 10.886], [3.788, 9.513, 7.862], [1.086, 4.467, 7.77], [6.609, 2.054, 5.21], [2.963, 7.455, 5.892], [5.282, 6.719, 9.759], [4.731, 3.863, 5.585], [5.612, 2.044, 11.938], [4.624, 5.252, 9.483], [4.02, 1.155, 5.056], [1.616, 2.309, 11.163], [0.461, 3.398, 15.602], [7.99, 7.981, 15.544], [8.201, 5.135, 6.891], [9.337, 1.757, 5.462], [6.716, 5.608, 6.322], [8.996, 2.538, 17.241], [8.079, 3.522, 6.919], [2.84, 0.066, 7.094], [6.01, 0.874, 8.084], [2.542, 3.263, 12.102], [5.057, 2.26, 5.742], [9.622, 5.495, 6.121], [9.383, 3.422, 10.592], [6.268, 2.661, 10.61], [3.342, 8.028, 7.369], [1.396, 0.926, 5.014], [5.08, 5.308, 6.31], [2.766, 4.897, 11.967], [0.662, 6.811, 13.417], [7.493, 1.018, 7.406], [1.547, 8.7, 10.838], [5.166, 3.68, 16.102], [1.676, 6.366, 5.909], [3.252, 5.196, 10.405], [9.356, 10.32, 12.917], [9.796, 2.991, 9.096], [4.261, 6.503, 5.511], [3.433, 9.776, 9.434], [1.382, 5.629, 12.49], [0.707, 5.04, 6.258], [10.465, 8.48, 11.002], [0.707, 1.94, 7.286], [2.035, 0.76, 11.293], [5.08, 1.998, 7.355], [6.193, 6.206, 14.465], [9.133, 4.558, 22.446], [0.689, 8.021, 16.334], [7.117, 4.296, 18.04], [3.881, 1.972, 23.552], [7.381, 1.973, 23.554], [2.889, 1.512, 19.236], [5.63, 5.921, 23.927], [2.374, 7.22, 17.22], [2.245, 4.937, 20.26], [5.656, 4.761, 20.359], [2.77, 9.284, 16.89], [7.204, 8.637, 19.122], [0.377, 8.695, 22.171], [9.134, 3.116, 23.976], [3.881, 8.694, 22.168], [4.283, 5.312, 18.134], [9.37, 1.624, 19.546], [3.885, 5.973, 21.968], [5.94, 9.971, 20.236], [7.895, 9.554, 13.067], [7.376, 8.693, 22.169], [9.126, 9.807, 22.454], [7.379, 5.974, 21.968], [9.127, 0.673, 23.926], [1.593, 5.241, 17.269], [10.415, 8.664, 19.668], [5.629, 9.811, 22.457], [7.386, 3.444, 22.16], [2.13, 3.114, 23.97], [9.318, 0.552, 17.608], [8.721, 7.353, 19.971], [9.405, 7.166, 16.682], [0.833, 3.18, 18.451], [0.382, 5.975, 21.967], [5.634, 4.561, 22.445], [5.63, 0.676, 23.933], [0.378, 7.218, 23.557], [7.395, 6.826, 17.874], [3.88, 7.219, 23.556], [5.656, 1.045, 14.388], [9.125, 8.362, 23.981], [3.266, 7.732, 18.975], [1.37, 9.827, 15.312], [1.777, 9.81, 20.377], [7.466, 5.701, 19.714], [0.38, 1.971, 23.55], [2.129, 5.919, 23.923], [3.884, 3.443, 22.158], [2.13, 0.672, 23.924], [0.377, 0.724, 21.967], [5.928, 7.237, 19.958], [0.481, 5.068, 19.307], [7.376, 7.218, 23.558], [9.199, 4.66, 20.261], [0.977, 1.246, 19.851], [2.129, 9.806, 22.452], [9.354, 2.256, 15.103], [4.185, 6.187, 19.94], [3.838, 6.792, 15.889], [8.854, 9.799, 20.371], [8.197, 0.641, 15.783], [4.754, 1.002, 17.088], [3.887, 0.724, 21.969], [2.129, 8.362, 23.979], [7.418, 1.125, 19.999], [9.474, 5.216, 17.496], [7.377, 0.724, 21.97], [0.382, 3.444, 22.156], [5.626, 8.365, 23.986], [2.133, 4.558, 22.445], [9.13, 5.921, 23.925], [5.632, 3.118, 23.971], [5.436, 8.975, 14.32], [2.769, 2.895, 16.687], [2.728, 0.62, 14.61], [5.898, 2.234, 19.567], [5.908, 7.51, 12.257], [6.299, 10.175, 16.039], [4.001, 2.221, 14.913], [0.663, 7.031, 18.784], [0.067, 2.735, 11.495], [5.618, 8.889, 17.679], [10.148, 7.506, 12.288], [4.163, 7.376, 13.74], [5.58, 4.007, 9.976], [7.835, 7.275, 13.599], [3.802, 9.452, 12.03], [9.156, 8.84, 17.895], [3.863, 9.97, 18.706], [10.475, 9.676, 13.872], [4.5, 2.975, 18.3], [9.184, 1.384, 13.293], [5.832, 10.333, 12.335], [5.759, 5.751, 16.503], [8.156, 3.971, 15.466], [0.507, 10.377, 18.508]]}, "structure_after_r2SCAN": {"cell_angstrom": [10.5, 10.5, 29.0], "elements": "O O Si O O O O O O Si Si O Si Si Si O O O Si O O O Si O O O Si Si O O Si O O O Si O Si O O Si O O O O O Si O Si O Si Si O O Si Si Si O O O O O Si O O O O Si Si O O O O Hf O O Hf Hf O O Hf O O O Hf O O O O O O O O O Hf O O O Hf Hf O O Hf O Hf O O Hf O Hf O Hf O O O Hf O Hf Hf O O O O O Hf Hf O Hf Hf Hf Hf O O O O O O Hf O O O O Hf O O O O O O O Ce Ce O O O O Ce O Ce O O Ce O Ce O Ce Ce O O", "tags": "011110111000001011111011111000010110111000100010011000110110111011010101211221211111222112112222112221111222212121111222221121121111112211222222111111111111111111111111", "positions_angstrom": [[4.499, 5.243, 7.839], [1.896, 2.626, 9.579], [8.729, 3.66, 17.048], [6.398, 9.121, 10.369], [4.074, 5.139, 12.913], [5.368, 9.921, 7.669], [7.725, -0.256, 18.144], [10.106, 7.427, 9.683], [7.825, 6.852, 10.686], [0.792, 3.009, 8.489], [7.914, 2.068, 6.215], [8.447, 5.785, 8.348], [2.76, 0.124, 5.475], [0.438, 2.083, 5.704], [9.016, 6.222, 9.786], [2.792, 8.955, 5.061], [10.151, 6.191, 14.45], [2.026, 7.553, 13.908], [1.681, 3.247, 16.871], [9.895, 9.706, 11.305], [9.51, 4.957, 10.676], [0.823, 3.657, 5.32], [6.347, 7.548, 10.625], [6.135, 1.306, 9.625], [0.484, 0.429, 15.98], [7.88, 2.876, 10.917], [2.793, 9.736, 10.897], [3.788, 9.513, 7.862], [1.086, 4.467, 7.77], [6.609, 2.054, 5.21], [2.963, 7.455, 5.892], [5.373, 6.622, 9.752], [4.731, 3.863, 5.585], [5.613, 1.958, 11.97], [4.682, 5.175, 9.467], [4.02, 1.155, 5.056], [1.638, 2.197, 11.129], [0.813, 3.042, 15.52], [8.215, 7.755, 15.435], [8.201, 5.135, 6.891], [9.337, 1.757, 5.462], [6.716, 5.608, 6.322], [9.342, 2.185, 17.192], [8.079, 3.522, 6.919], [2.84, 0.066, 7.094], [6.01, 0.874, 8.084], [2.63, 3.098, 12.052], [5.057, 2.26, 5.742], [9.622, 5.495, 6.121], [9.393, 3.329, 10.603], [6.275, 2.586, 10.647], [3.342, 8.028, 7.369], [1.396, 0.926, 5.014], [5.08, 5.308, 6.31], [2.892, 4.72, 11.922], [0.808, 6.607, 13.361], [7.493, 1.018, 7.406], [1.704, 8.536, 10.837], [5.459, 3.272, 15.958], [1.676, 6.366, 5.909], [3.307, 5.092, 10.365], [9.542, 10.078, 12.896], [9.794, 2.961, 9.09], [4.261, 6.503, 5.511], [3.467, 9.77, 9.431], [1.519, 5.435, 12.454], [0.707, 5.04, 6.258], [10.626, 8.299, 10.964], [0.707, 1.94, 7.286], [2.029, 0.642, 11.28], [5.08, 1.998, 7.355], [6.441, 5.93, 14.337], [9.474, 4.027, 22.339], [0.937, 7.622, 16.309], [7.403, 3.851, 17.97], [4.223, 1.44, 23.444], [7.723, 1.441, 23.446], [3.207, 1.054, 19.156], [5.972, 5.39, 23.819], [2.636, 6.84, 17.18], [2.615, 4.446, 20.151], [5.971, 4.267, 20.242], [3.047, 8.876, 16.823], [7.524, 8.177, 19.003], [0.719, 8.164, 22.063], [9.475, 2.585, 23.868], [4.222, 8.163, 22.06], [4.638, 4.843, 18.032], [9.688, 1.172, 19.48], [4.226, 5.441, 21.861], [6.269, 9.465, 20.141], [8.054, 9.356, 13.042], [7.717, 8.162, 22.061], [9.467, 9.276, 22.346], [7.72, 5.443, 21.861], [9.468, 0.141, 23.818], [1.909, 4.834, 17.229], [10.74, 8.247, 19.531], [5.97, 9.28, 22.349], [7.727, 2.913, 22.052], [2.472, 2.583, 23.862], [9.621, 0.181, 17.527], [9.053, 6.866, 19.792], [9.602, 6.797, 16.54], [1.15, 2.757, 18.386], [0.723, 5.444, 21.859], [5.975, 4.029, 22.337], [5.971, 0.144, 23.825], [0.719, 6.686, 23.449], [7.686, 6.39, 17.659], [4.221, 6.687, 23.449], [5.899, 0.725, 14.282], [9.466, 7.831, 23.873], [3.66, 7.287, 18.876], [1.611, 9.452, 15.269], [2.097, 9.331, 20.25], [7.804, 5.23, 19.616], [0.721, 1.44, 23.443], [2.47, 5.388, 23.815], [4.225, 2.912, 22.051], [2.471, 0.141, 23.816], [0.718, 0.192, 21.86], [6.282, 6.74, 19.809], [0.814, 4.655, 19.27], [7.717, 6.687, 23.45], [9.517, 4.174, 20.174], [1.302, 0.794, 19.782], [2.47, 9.275, 22.344], [9.666, 1.948, 15.047], [4.518, 5.711, 19.847], [4.076, 6.388, 15.805], [9.158, 9.318, 20.261], [8.49, 0.346, 15.704], [5.065, 0.606, 17.038], [4.228, 0.192, 21.862], [2.47, 7.83, 23.872], [7.749, 0.663, 19.928], [9.778, 4.862, 17.474], [7.718, 0.193, 21.862], [0.723, 2.913, 22.049], [5.968, 7.834, 23.878], [2.474, 4.027, 22.337], [9.471, 5.39, 23.817], [5.973, 2.587, 23.864], [5.63, 8.681, 14.32], [3.088, 2.492, 16.634], [2.994, 0.215, 14.563], [6.164, 1.706, 19.553], [6.006, 7.442, 12.204], [6.606, 9.838, 15.961], [4.202, 1.911, 14.78], [1.093, 6.613, 18.807], [0.103, 2.657, 11.478], [5.933, 8.497, 17.583], [10.301, 7.308, 12.237], [4.329, 7.142, 13.737], [5.632, 3.934, 9.969], [7.978, 7.093, 13.486], [3.908, 9.394, 12.012], [9.448, 8.433, 17.788], [4.214, 9.54, 18.656], [10.653, 9.403, 13.837], [4.832, 2.54, 18.252], [9.422, 1.149, 13.224], [5.961, 10.177, 12.303], [6.029, 5.325, 16.383], [8.471, 3.662, 15.438], [0.809, 9.973, 18.408]]}, "run_times": ["melt and quench of 2 cells with the learned potential PET-MAD, 64 runs (168 atoms): 2,114 to 5,692 s each on 4 vCPUs (AMD EPYC, Intel Xeon).", "r²SCAN relaxation, 128 runs (168 atoms): 595 to 18,327 s each on 16 vCPUs (AMD EPYC, Intel Xeon).", "HSE06 single point, 4 runs (168 atoms): 548 to 1,435 s each on 16 vCPUs (AMD EPYC, Intel Xeon)."]}